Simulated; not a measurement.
{"formula": "MnScPaO6", "space_group": "P312", "property": "magnetic ground state among collinear orders", "method": {"name": "r²SCAN+U (U = 1.7 eV on Mn)", "program": "dft", "known_error": "On oxides and halides with a U in our tests, it told rightly whether a magnet has a net moment or is an antiferromagnet in 158 of 184, missed measured ordered moments by 0.3 μB on average, and gave an order to 10 of 11 that really have none."}, "notes": ["The moments are spins alone, and a site's is that within a sphere whose radius is about 0.4 of its atom's shortest bond.", "The values with spin–orbit coupling rest on a further run, with no atom moved and the spins started along c. All the others leave it out.", "Few compounds of Pa have been made, so a missing competing phase is likelier than usual.", "In our tests on oxides, the gap in r²SCAN with a U missed measured ones by 0.5 eV on average, and was about as often too wide as too narrow."], "caution": "Some of these results are doubtful; see the notes after them.", "structure": {"cell": {"a": 5.114, "c": 4.757}, "sites": [["Mn", "1a", 0, 0, 0], ["Sc", "1c", "1/3", "2/3", 0], ["Pa", "1f", "2/3", "1/3", 0.5], ["O", "6l", 0.3078, 0.0002, 0.7719]], "relaxed_in": "r²SCAN+U (U = 1.7 eV on Mn)", "starting_structure": "a calculated one from the Alexandria database"}, "values": {"magnetic_order": "antiferromagnetic", "kind_of_order_is_decided_in_this_method": true, "net_moment_μB_per_formula_unit": 0.0, "site_moments_μB": {"Mn": [2.62, -2.62]}, "with_spin_orbit": {"sizes_of_spin_moments_μB": {"Mn": 2.62}}, "without_it_on_the_same_k_points": {"sizes_of_spin_moments_μB": {"Mn": 2.62}}, "list_of_orders": [{"order": "the ground state's order (spins opposed in all of the Mn–Mn pairs at 4.76 Å and none at 5.11 Å)", "energy_meV_per_magnetic_atom": -1.5}, {"order": "spins opposed in all of the Mn–Mn pairs at 4.76 Å and 2/3 at 5.11 Å", "energy_meV_per_magnetic_atom": -0.6}, {"order": "spins opposed in half of the Mn–Mn pairs at 4.76 Å and 2/3 at 5.11 Å", "energy_meV_per_magnetic_atom": -0.4}, {"order": "parallel spins", "energy_meV_per_magnetic_atom": 0}]}, "ground_state": {"method": "r²SCAN+U", "program": "dft", "energy_above_hull_meV_per_atom": 54}, "notes_on_the_results": {"notes": ["By their coarse meshes of k-points, the list's energies can be several meV off.", "Spins are opposed in all of the Mn–Mn pairs at 4.76 Å and in none at 5.11 Å. The spins form alternating (001) layers, 4.8 Å apart.", "This is the lowest state found from seven collinear starts. The list's distances and energies, per Mn, are from rougher runs with fewer k-points, on the structure relaxed from parallel spins. With the full k-points, and relaxed only where that promised a gain, this state lies 1.5 meV per Mn below parallel spins. Relaxing this order promised next to no gain, so its structure is the one to which the parallel start relaxed. The list leaves out further states, from +0.3 up."]}}